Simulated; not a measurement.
{"formula": "KBeMnSe3", "space_group": "Cmcm", "property": "band gap", "method": {"name": "HSE06, without phonons or spin–orbit coupling", "program": "dft", "known_error": "In our tests HSE06 left no gap in two magnets that are measured to have one of about 1 eV or more."}, "notes": ["The calculation keeps the crystal's symmetry, so it could miss a gap that needs orbitals or charges to order, or atoms to pair.", "The remaining notes are on the crystal's structure and ground state.", "Without a U, r²SCAN can turn an insulating sulfide or selenide with moments into a metal, as r²SCAN did GaV₄S₈ in our tests, though most such metals had no gap in HSE06 either.", "r²SCAN can give a metal moments that are too large, or that the real one lacks, and can choose the wrong order."], "caution": "The crystal's structure or ground state is in some doubt; see the notes after the results.", "values": {"band_gap_eV": 0.0}, "structure": {"cell": {"a": 3.71, "b": 14.621, "c": 10.181}, "sites": [["K", "4c", 0, 0.2585, 0.25], ["Be", "4c", 0, 0.5339, 0.25], ["Mn", "4a", 0, 0, 0], ["Se", "4c", 0, 0.9439, 0.25], ["Se", "8f", 0, 0.3864, 0.563]], "relaxed_in": "r²SCAN", "starting_structure": "a calculated one from the Open Quantum Materials Database"}, "ground_state": {"method": "r²SCAN", "program": "dft", "energy_above_hull_meV_per_atom": 23, "band_gap_eV": 0.0, "magnetic_order": "antiferromagnetic", "kind_of_order_is_decided_in_this_method": false}, "notes_on_the_results": {"notes": ["The valence and conduction bands overlap, by at least 0.61 eV.", "The remaining notes are on the crystal's structure and ground state.", "The magnetic order is undecided, since the lowest states are too close to rank with confidence."]}, "run_times": {"this_property": ["HSE06 single point with band energies, 2 runs (24 atoms, 45 k-points, bands at 8 k-points, spin-polarised): 81 s to 2.5 min each on 32 vCPUs (AMD EPYC).", "PBEsol+U single point, 2 runs (24 atoms, 6 k-points, spin-polarised): 8 s each on 4 vCPUs (Intel Xeon).", "PBEsol+U search for the lowest filling of the orbitals (24 atoms, 6 k-points, spin-polarised, light settings): 34 s on 4 vCPUs (Intel Xeon).", "Together these used 2.1 vCPU-hours."]}}